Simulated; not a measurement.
{"series": "Core levels after adsorption of HCOOH on bare silicides and aluminides", "what_changes": "the compound", "about": "These values are gathered from the members' own records, and the series may have further members that aren't given here. A pair of members is compared in the methods that have both. The methods disagree on it if two put it in opposite orders, each by more than any stated margin, and it's otherwise too close to tell if one is within that margin. Signs are counted likewise. A percentage is null where the mean size is within the margin. Agreement between methods doesn't show that they're right.", "quantities": [{"quantity": "O 1s binding energy from the Fermi level, in eV", "methods_and_checks": ["Plane-wave PAW DFT in VASP 6.6.1, as the difference of total energies with and without a core hole, corrected on a surface for the hole's periodic images. Each functional takes the same structure, which r²SCAN+rVV10 in our DFT code relaxed, mostly from a learned potential's proposal. Each element's binding energies are tied to one measured line, so the functionals' agreement on their size shows little, and it's their changes between members that test them. The runs have a frozen core, and on our test molecules r²SCAN's 2p shifts of Al, Si, P and S were on average 6 to 7% larger than all-electron PySCF's, by up to 0.6 eV, and some metals' were off by as large a share or more. A small shift whose initial- and final-state parts nearly cancel can be off by a larger one. A member with unlike atoms of an element gives the sort that its note names. Unless the quantity names an element, that atom can be of another element from one member to the next, as the one that binds comes first. Outside metals each face has its own zero, its vacuum level, so a change of binding energy between faces includes that of their potentials, and spectra wouldn't show it as it stands. Members can differ in their site and coverage, and their own records have the known errors."], "members": [{"member": "bare C54-TiSi₂(001)", "note": "1s of O in HCOOH, bonded to C, and to Si and Ti of the surface; its sort is unchecked against measurements", "r²SCAN": 532.15, "RPBE": 532.08, "PBEsol": 532.26}, {"member": "bare CoSi₂(111), ending in a Si–Co–Si trilayer", "note": "1s of O in HCOOH, bonded to C, and to Si of the surface; its sort is unchecked against measurements", "r²SCAN": 533.13, "RPBE": 532.98, "PBEsol": 533.1}, {"member": "bare NiSi(010), in the setting Pnma, whose b is the shortest axis", "note": "1s of O in HCOOH, bonded to C, and to Si of the surface; its sort is unchecked against measurements", "r²SCAN": 531.68, "RPBE": 531.66, "PBEsol": 531.82}, {"member": "bare NiAl(110)", "note": "1s of O in HCOOH, bonded to C, and to Al of the surface; its sort is unchecked against measurements", "r²SCAN": 530.61, "RPBE": 530.64, "PBEsol": 530.8}, {"member": "bare RuAl(110)", "note": "1s of O in HCOOH, bonded to C, and to Al and Ru of the surface; its sort is unchecked against measurements", "r²SCAN": 531.37, "RPBE": 531.39, "PBEsol": 531.56}], "agreement": {"margin": 0.1, "all methods": {"on_each_member's_sign": {"agree": 5, "disagree": 0}, "on_each_pair's_order": {"agree": 10, "disagree": 0}}, "RPBE against r²SCAN": {"on_each_member's_sign": {"agree": 5, "disagree": 0}, "on_each_pair's_order": {"agree": 10, "disagree": 0}, "mean_difference": -0.038, "mean_absolute_difference_as_percent_of_the_mean_size": 0.0, "mean_absolute_difference_in_changes_between_members_as_percent_of_their_mean_size": 7.7}, "PBEsol against r²SCAN": {"on_each_member's_sign": {"agree": 5, "disagree": 0}, "on_each_pair's_order": {"agree": 10, "disagree": 0}, "mean_difference": 0.12, "mean_absolute_difference_as_percent_of_the_mean_size": 0.0, "mean_absolute_difference_in_changes_between_members_as_percent_of_their_mean_size": 8.9}}}, {"quantity": "shift from free HCOOH's O bonded to C, in eV", "methods_and_checks": ["Plane-wave PAW DFT in VASP 6.6.1, as the difference of total energies with and without a core hole, corrected on a surface for the hole's periodic images. Each functional takes the same structure, which r²SCAN+rVV10 in our DFT code relaxed, mostly from a learned potential's proposal. Each element's binding energies are tied to one measured line, so the functionals' agreement on their size shows little, and it's their changes between members that test them. The runs have a frozen core, and on our test molecules r²SCAN's 2p shifts of Al, Si, P and S were on average 6 to 7% larger than all-electron PySCF's, by up to 0.6 eV, and some metals' were off by as large a share or more. A small shift whose initial- and final-state parts nearly cancel can be off by a larger one. A member with unlike atoms of an element gives the sort that its note names. Unless the quantity names an element, that atom can be of another element from one member to the next, as the one that binds comes first. Outside metals each face has its own zero, its vacuum level, so a change of binding energy between faces includes that of their potentials, and spectra wouldn't show it as it stands. Members can differ in their site and coverage, and their own records have the known errors."], "members": [{"member": "bare C54-TiSi₂(001)", "note": "1s of O in HCOOH, bonded to C, and to Si and Ti of the surface; counted from free HCOOH's O bonded to C; its sort is unchecked against measurements", "RPBE": -3.06, "PBEsol": -2.86}, {"member": "bare CoSi₂(111), ending in a Si–Co–Si trilayer", "note": "1s of O in HCOOH, bonded to C, and to Si of the surface; counted from free HCOOH's O bonded to C; its sort is unchecked against measurements", "r²SCAN": -0.46, "RPBE": -0.76, "PBEsol": -0.66}, {"member": "bare NiSi(010), in the setting Pnma, whose b is the shortest axis", "note": "1s of O in HCOOH, bonded to C, and to Si of the surface; counted from free HCOOH's O bonded to C; its sort is unchecked against measurements", "RPBE": -2.6, "PBEsol": -2.41}, {"member": "bare NiAl(110)", "note": "1s of O in HCOOH, bonded to C, and to Al of the surface; counted from free HCOOH's O bonded to C; its sort is unchecked against measurements", "RPBE": -3.54, "PBEsol": -3.35}, {"member": "bare RuAl(110)", "note": "1s of O in HCOOH, bonded to C, and to Al and Ru of the surface; counted from free HCOOH's O bonded to C; its sort is unchecked against measurements", "RPBE": -2.83, "PBEsol": -2.6}]}, {"quantity": "C 1s binding energy from the Fermi level, in eV", "methods_and_checks": ["Plane-wave PAW DFT in VASP 6.6.1, as the difference of total energies with and without a core hole, corrected on a surface for the hole's periodic images. Each functional takes the same structure, which r²SCAN+rVV10 in our DFT code relaxed, mostly from a learned potential's proposal. Each element's binding energies are tied to one measured line, so the functionals' agreement on their size shows little, and it's their changes between members that test them. The runs have a frozen core, and on our test molecules r²SCAN's 2p shifts of Al, Si, P and S were on average 6 to 7% larger than all-electron PySCF's, by up to 0.6 eV, and some metals' were off by as large a share or more. A small shift whose initial- and final-state parts nearly cancel can be off by a larger one. A member with unlike atoms of an element gives the sort that its note names. Unless the quantity names an element, that atom can be of another element from one member to the next, as the one that binds comes first. Outside metals each face has its own zero, its vacuum level, so a change of binding energy between faces includes that of their potentials, and spectra wouldn't show it as it stands. Members can differ in their site and coverage, and their own records have the known errors."], "members": [{"member": "bare C54-TiSi₂(001)", "note": "1s of C in HCOOH, bonded to H and 2 O, and to Si of the surface; its sort is unchecked against measurements", "r²SCAN": 287.17, "RPBE": 287.06, "PBEsol": 287.16}, {"member": "bare CoSi₂(111), ending in a Si–Co–Si trilayer", "note": "1s of C in HCOOH, bonded to H and 2 O; its sort is unchecked against measurements", "r²SCAN": 287.47, "RPBE": 287.25, "PBEsol": 287.34}, {"member": "bare NiSi(010), in the setting Pnma, whose b is the shortest axis", "note": "1s of C in HCOOH, bonded to H and 2 O, and to Si of the surface; its sort is unchecked against measurements", "r²SCAN": 286.76, "RPBE": 286.7, "PBEsol": 286.8}, {"member": "bare NiAl(110)", "note": "1s of C in HCOOH, bonded to H and 2 O, and to Ni of the surface; its sort is unchecked against measurements", "r²SCAN": 286.13, "RPBE": 286.11, "PBEsol": 286.24}, {"member": "bare RuAl(110)", "note": "1s of C in HCOOH, bonded to H and 2 O, and to Ru of the surface; its sort is unchecked against measurements", "r²SCAN": 286.59, "RPBE": 286.56, "PBEsol": 286.69}], "agreement": {"margin": 0.1, "all methods": {"on_each_member's_sign": {"agree": 5, "disagree": 0}, "on_each_pair's_order": {"agree": 10, "disagree": 0}}, "RPBE against r²SCAN": {"on_each_member's_sign": {"agree": 5, "disagree": 0}, "on_each_pair's_order": {"agree": 10, "disagree": 0}, "mean_difference": -0.088, "mean_absolute_difference_as_percent_of_the_mean_size": 0.0, "mean_absolute_difference_in_changes_between_members_as_percent_of_their_mean_size": 14.7}, "PBEsol against r²SCAN": {"on_each_member's_sign": {"agree": 5, "disagree": 0}, "on_each_pair's_order": {"agree": 10, "disagree": 0}, "mean_difference": 0.022, "mean_absolute_difference_as_percent_of_the_mean_size": 0.0, "mean_absolute_difference_in_changes_between_members_as_percent_of_their_mean_size": 18.1}}}, {"quantity": "shift from free HCOOH's C bonded to H and 2 O, in eV", "methods_and_checks": ["Plane-wave PAW DFT in VASP 6.6.1, as the difference of total energies with and without a core hole, corrected on a surface for the hole's periodic images. Each functional takes the same structure, which r²SCAN+rVV10 in our DFT code relaxed, mostly from a learned potential's proposal. Each element's binding energies are tied to one measured line, so the functionals' agreement on their size shows little, and it's their changes between members that test them. The runs have a frozen core, and on our test molecules r²SCAN's 2p shifts of Al, Si, P and S were on average 6 to 7% larger than all-electron PySCF's, by up to 0.6 eV, and some metals' were off by as large a share or more. A small shift whose initial- and final-state parts nearly cancel can be off by a larger one. A member with unlike atoms of an element gives the sort that its note names. Unless the quantity names an element, that atom can be of another element from one member to the next, as the one that binds comes first. Outside metals each face has its own zero, its vacuum level, so a change of binding energy between faces includes that of their potentials, and spectra wouldn't show it as it stands. Members can differ in their site and coverage, and their own records have the known errors."], "members": [{"member": "bare C54-TiSi₂(001)", "note": "1s of C in HCOOH, bonded to H and 2 O, and to Si of the surface; counted from free HCOOH's C bonded to H and 2 O; its sort is unchecked against measurements", "r²SCAN": -4.8, "RPBE": -4.72, "PBEsol": -4.58}, {"member": "bare CoSi₂(111), ending in a Si–Co–Si trilayer", "note": "1s of C in HCOOH, bonded to H and 2 O; counted from free HCOOH's C bonded to H and 2 O; its sort is unchecked against measurements", "r²SCAN": -2.97, "RPBE": -3.13, "PBEsol": -3.04}, {"member": "bare NiSi(010), in the setting Pnma, whose b is the shortest axis", "note": "1s of C in HCOOH, bonded to H and 2 O, and to Si of the surface; counted from free HCOOH's C bonded to H and 2 O; its sort is unchecked against measurements", "r²SCAN": -4.25, "RPBE": -4.2, "PBEsol": -4.06}, {"member": "bare NiAl(110)", "note": "1s of C in HCOOH, bonded to H and 2 O, and to Ni of the surface; counted from free HCOOH's C bonded to H and 2 O; its sort is unchecked against measurements", "r²SCAN": -4.77, "RPBE": -4.71, "PBEsol": -4.54}, {"member": "bare RuAl(110)", "note": "1s of C in HCOOH, bonded to H and 2 O, and to Ru of the surface; counted from free HCOOH's C bonded to H and 2 O; its sort is unchecked against measurements", "r²SCAN": -4.39, "RPBE": -4.29, "PBEsol": -4.1}], "agreement": {"margin": 0.1, "all methods": {"on_each_member's_sign": {"agree": 5, "disagree": 0}, "on_each_pair's_order": {"agree": 8, "disagree": 0, "too_close_to_tell": 2}}, "RPBE against r²SCAN": {"on_each_member's_sign": {"agree": 5, "disagree": 0}, "on_each_pair's_order": {"agree": 8, "disagree": 0, "too_close_to_tell": 2}, "mean_difference": 0.026, "mean_absolute_difference_as_percent_of_the_mean_size": 2.1, "mean_absolute_difference_in_changes_between_members_as_percent_of_their_mean_size": 13.2}, "PBEsol against r²SCAN": {"on_each_member's_sign": {"agree": 5, "disagree": 0}, "on_each_pair's_order": {"agree": 8, "disagree": 0, "too_close_to_tell": 2}, "mean_difference": 0.172, "mean_absolute_difference_as_percent_of_the_mean_size": 4.7, "mean_absolute_difference_in_changes_between_members_as_percent_of_their_mean_size": 18.2}}}, {"quantity": "shift from free HCOOH's O bonded to H and C, in eV", "methods_and_checks": ["Plane-wave PAW DFT in VASP 6.6.1, as the difference of total energies with and without a core hole, corrected on a surface for the hole's periodic images. Each functional takes the same structure, which r²SCAN+rVV10 in our DFT code relaxed, mostly from a learned potential's proposal. Each element's binding energies are tied to one measured line, so the functionals' agreement on their size shows little, and it's their changes between members that test them. The runs have a frozen core, and on our test molecules r²SCAN's 2p shifts of Al, Si, P and S were on average 6 to 7% larger than all-electron PySCF's, by up to 0.6 eV, and some metals' were off by as large a share or more. A small shift whose initial- and final-state parts nearly cancel can be off by a larger one. A member with unlike atoms of an element gives the sort that its note names. Unless the quantity names an element, that atom can be of another element from one member to the next, as the one that binds comes first. Outside metals each face has its own zero, its vacuum level, so a change of binding energy between faces includes that of their potentials, and spectra wouldn't show it as it stands. Members can differ in their site and coverage, and their own records have the known errors."], "members": [{"member": "bare C54-TiSi₂(001)", "note": "1s of O in HCOOH, bonded to H and C, and to Ti of the surface; counted from free HCOOH's O bonded to H and C; its sort is unchecked against measurements", "r²SCAN": -3.01, "RPBE": -3.13}, {"member": "bare CoSi₂(111), ending in a Si–Co–Si trilayer", "note": "1s of O in HCOOH, bonded to H and C; counted from free HCOOH's O bonded to H and C; its sort is unchecked against measurements", "r²SCAN": -2.08, "RPBE": -2.3, "PBEsol": -2.24}, {"member": "bare NiSi(010), in the setting Pnma, whose b is the shortest axis", "note": "1s of O in HCOOH, bonded to H and C, and to Ni of the surface; counted from free HCOOH's O bonded to H and C; its sort is unchecked against measurements", "r²SCAN": -3.18, "RPBE": -3.27, "PBEsol": -3.11}, {"member": "bare NiAl(110)", "note": "1s of O in HCOOH, bonded to H and C, and to Al of the surface; counted from free HCOOH's O bonded to H and C; its sort is unchecked against measurements", "r²SCAN": -3.2, "RPBE": -3.31, "PBEsol": -3.14}, {"member": "bare RuAl(110)", "note": "1s of O in HCOOH, bonded to H and C, and to Ru of the surface; counted from free HCOOH's O bonded to H and C; its sort is unchecked against measurements", "r²SCAN": -2.69, "RPBE": -2.78, "PBEsol": -2.57}]}, {"quantity": "shift from the substrate's own line, of a surface atom that the species has changed, in eV", "methods_and_checks": ["Plane-wave PAW DFT in VASP 6.6.1, as the difference of total energies with and without a core hole, corrected on a surface for the hole's periodic images. Each functional takes the same structure, which r²SCAN+rVV10 in our DFT code relaxed, mostly from a learned potential's proposal. Each element's binding energies are tied to one measured line, so the functionals' agreement on their size shows little, and it's their changes between members that test them. The runs have a frozen core, and on our test molecules r²SCAN's 2p shifts of Al, Si, P and S were on average 6 to 7% larger than all-electron PySCF's, by up to 0.6 eV, and some metals' were off by as large a share or more. A small shift whose initial- and final-state parts nearly cancel can be off by a larger one. A member with unlike atoms of an element gives the sort that its note names. Unless the quantity names an element, that atom can be of another element from one member to the next, as the one that binds comes first. Outside metals each face has its own zero, its vacuum level, so a change of binding energy between faces includes that of their potentials, and spectra wouldn't show it as it stands. Members can differ in their site and coverage, and their own records have the known errors."], "members": [{"member": "bare C54-TiSi₂(001)", "note": "2p3/2 of surface Ti bonded to 8 Si, and to O of the species; its sort is unchecked against measurements", "r²SCAN": 0.55, "RPBE": 0.51, "PBEsol": 0.51}, {"member": "bare CoSi₂(111), ending in a Si–Co–Si trilayer", "note": "2p3/2 of surface Si bonded to 3 Co and 3 Si, and to O of the species; its sort is unchecked against measurements", "r²SCAN": 0.33, "RPBE": 0.28, "PBEsol": 0.28}, {"member": "bare NiSi(010), in the setting Pnma, whose b is the shortest axis", "note": "2p3/2 of surface Ni bonded to 4 Si, and to O of the species; its sort is unchecked against measurements", "r²SCAN": -0.98, "RPBE": -0.96, "PBEsol": -0.95}, {"member": "bare NiAl(110)", "note": "2p3/2 of surface Ni bonded to 6 Al and 4 Ni, and to C of the species; its sort is unchecked against measurements", "r²SCAN": 0.25, "RPBE": 0.21, "PBEsol": 0.19}, {"member": "bare RuAl(110)", "note": "3d5/2 of surface Ru bonded to 6 Al and 4 Ru, and to C and O of the species; its sort is unchecked against measurements", "r²SCAN": 0.51, "RPBE": 0.47, "PBEsol": 0.47}], "agreement": {"margin": 0.1, "all methods": {"on_each_member's_sign": {"agree": 5, "disagree": 0}, "on_each_pair's_order": {"agree": 8, "disagree": 0, "too_close_to_tell": 2}}, "RPBE against r²SCAN": {"on_each_member's_sign": {"agree": 5, "disagree": 0}, "on_each_pair's_order": {"agree": 8, "disagree": 0, "too_close_to_tell": 2}, "mean_difference": -0.03, "mean_absolute_difference_as_percent_of_the_mean_size": 7.3, "mean_absolute_difference_in_changes_between_members_as_percent_of_their_mean_size": 4.2}, "PBEsol against r²SCAN": {"on_each_member's_sign": {"agree": 5, "disagree": 0}, "on_each_pair's_order": {"agree": 8, "disagree": 0, "too_close_to_tell": 2}, "mean_difference": -0.032, "mean_absolute_difference_as_percent_of_the_mean_size": 8.4, "mean_absolute_difference_in_changes_between_members_as_percent_of_their_mean_size": 5.7}}}]}